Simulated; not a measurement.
{"formula": "CaCoSn", "space_group": "P4/nmm", "property": "magnetic moments under pressure", "method": {"name": "r²SCAN+rVV10, from cells of slightly less and more volume with the shape and atoms relaxed, at 0 K", "program": "dft", "known_error": "In our tests of r²SCAN on three strongly magnetic metals, the net moment's fall with pressure was within 12% of the measured one in two of them, but three times too small in YFe₂, and in 29 crystals whose d ln m/d ln V was 1 or more, another meta-GGA found no magnetic order in half, and typically differed by a factor of two in the rest."}, "notes": ["The values leave out spin–orbit coupling.", "The remaining notes are on the crystal's structure and ground state.", "r²SCAN puts the magnetic metals Cr, Fe and Co too low in energy beside many of their compounds, so one that has been made can seem unstable, most of all where that element is among its competing phases.", "r²SCAN+rVV10 can give a metal moments that are too large, or that the real one lacks, and can choose the wrong order."], "caution": "The crystal's structure or ground state is in some doubt; see the notes after the results.", "structure": {"origin_choice": 2, "cell": {"a": 4.502, "c": 6.727}, "sites": [["Ca", "2c", 0.25, 0.25, 0.3102], ["Co", "2a", 0.75, 0.25, 0], ["Sn", "2c", 0.25, 0.25, 0.8025]], "relaxed_in": "r²SCAN+rVV10", "starting_structure": "a guess, made by putting other elements into a known structure and scaling its cell"}, "values": {"log_moment_slope_with_log_volume": 0.66, "hydrostatic_bulk_modulus_GPa": 55.1}, "ground_state": {"method": "r²SCAN+rVV10", "program": "dft", "energy_above_hull_meV_per_atom": 180, "magnetic_order": "antiferromagnetic"}, "notes_on_the_results": {"notes": ["With 2% less and more volume (steps of 0.02 in ln V), and the shape and atoms relaxed, in the same magnetic order, the pressure changes by +1.15 and −1.05 GPa, which is a bulk modulus of 55.1 GPa. Each 1% of volume changes a by 0.32% and c by 0.36%.", "The integral of the spin density's size, which is 0.65 μB per atom, changes by −1.37% when squeezed and by +1.28% when stretched, so d ln m/d ln V is 0.66.", "The remaining notes are on the crystal's structure and ground state.", "The crystal's relaxation moved far from the starting structure.", "The crystal's strongest bonds, judged by their lengths, formed layers before its relaxation, and now form a three-dimensional network.", "In its magnetic order, a distortion strains the crystal by up to 0.5% and shifts atoms by up to 0.08 Å, which is averaged out in the structure that is given."]}, "run_times": {"this_property": ["r²SCAN+rVV10 relaxation in a fixed cell, 9 runs (12 atoms, 324 k-points, spin-polarised): from 40 s (1 step) to 2.2 min (5 steps) on 16 vCPUs (AMD EPYC), summing to 11 min."]}}